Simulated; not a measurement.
{"fragment": "CH3CHCH3", "formula": "C3H7", "face": "NiSi(111)", "about": "Part of a network of reactions for the thermal atomic layer deposition of NiSi on itself. The slab was cut from the crystal at rev-vdW-DF2's lattice (a = 5.156, b = 3.364, c = 5.600 Å), and is 8.2 Å thick, with its lowest 57% of atoms held and Ni and Si outermost. In rev-vdW-DF2 it had the lowest surface energy, by only 1 to 3%, of 39 endings of 9 low-index faces that aren't polar, each in its smallest cell, at chemical potentials midway between those of the film's equilibria with its two neighbouring solids. In rev-vdW-DF2's tests of this slab with Cl, CO and an adatom, a finer k-mesh than the energies' moved an energy of adsorption by up to 0.01 eV (0.8%), a wider cell (where the site was the same) by 0.009 eV (0.7%), and more held layers by 0.03 eV (2.3%), where the percentages are of those energies' mean size.", "method": "Plane-wave PAW DFT. rev-vdW-DF2 made the structures and vibrations, from starts that learned potentials proposed, and r²SCAN+rVV10, optB88-vdW and RPBE are single points on those structures. optB88-vdW is close kin to rev-vdW-DF2, so their agreement shows little, and RPBE has no dispersion, so it binds large fragments too weakly. A star marks what is adsorbed. Each fragment is alone in its cell on a clean face, where a film that grows is crowded and rough. Energies are electronic, with no zero-point energy unless they say so. The slab is Ni42Si48, with its lowest 51 atoms held, in a cell of 1.16 nm² by 25 Å, with a dipole correction. Its k-mesh is 2×2 shifted for structures and 3×3 shifted for energies, which are extrapolated from a Gaussian smearing of 0.2 eV. Each energy had a search for lower electronic states. rev-vdW-DF2's also tested for a magnet, and the other methods have spin only where it found one. Free molecules and solids were relaxed in rev-vdW-DF2 too, in cells and meshes of their own, and each method has one cutoff for them and the slab. Atoms count as bonded within 1.22 times the sum of their covalent radii plus 0.1 Å, and hollows of different stacking aren't told apart. Wavenumbers are with the slab held still, so by the reduced mass the stretch of a bond to one of its atoms is too low, by up to about half where that atom is much the lighter.", "search": "The learned potential PET-MAD relaxed 112 starts, which were made by docking it at random sites. It then tried 64 changes to the lowest. Another learned potential relaxed 144 more starts. DFT relaxed 4 of the proposed structures.", "known_errors": ["Against 9 binding energies of H, O and small molecules on Ru, Rh and Ir, derived from measurements, the mean absolute error was 0.33 eV (29% of the mean size) in rev-vdW-DF2, 0.49 (43%) in r²SCAN+rVV10, 0.33 (29%) in optB88-vdW and 0.29 (25%) in RPBE. In rev-vdW-DF2, all of them were too strong. RPBE's error is mostly that of NH₃ and two alkanes, which it binds too weakly or not at all. In rev-vdW-DF2, 7 differences between them of over 0.2 eV (0.61 on average) were 25% off, and 100% had the right sign. So rev-vdW-DF2 missed our pass mark (0.2 eV and 25%, with differences under 50% off and 85% right in sign). Trends between faces are barely tested. No measured case had a halogen, a precursor or a large ligand, or was on Mo or a compound.", "A random 75 early fragments were searched again, about three times as hard and from another seed. In rev-vdW-DF2 that found a state over 0.1 eV lower (3% of a mean formation energy) in 6 of them, by at most 0.8 eV. The larger ones among them had had about 50 to 65 starts on PET-MAD, where later ones have 112."], "first_starts_that_became_something_else_on_PET-MAD": {"CH3CHCH2* + H*": 4}, "formation_energy_eV": {"reaction": "3 CH4(g) → CH3CHCH3* + 2.5 H2(g)", "rev-vdW-DF2": 0.72, "r²SCAN+rVV10": 0.8, "optB88-vdW": 0.67, "RPBE": 1.69, "range": "1.02 eV, 105% of their mean size (0.13 eV without RPBE)", "signs": "agree"}, "in_rev-vdW-DF2": {"bonded": "C to 1 Si", "bonds_to_the_slab_Å": {"C5–Si(s)": [1.93]}, "own_bonds_Å": {"C1–C5": 1.53, "C5–C7": 1.53}, "bader_charge_e": -0.6, "bader_charges_e": {"C1": 0.02, "C5": -0.6, "C7": 0.02}, "work_function_eV": {"clean": 4.92, "with_it": 4.63}, "largest_move_of_a_slab_atom_Å": 0.13, "poses_and_their_eV_above_it_on_the_structures_mesh": [["C to 1 Si", 0.0], ["C to 1 Si", 0.07]], "structure_Å": "C1 0.00 0.00 2.78; H2 -0.24 -0.04 3.86; H3 0.35 -1.00 2.47; H4 0.84 0.70 2.66; C5 -1.23 0.46 1.98; H6 -2.02 -0.31 2.08; C7 -1.77 1.79 2.52; H8 -2.01 1.69 3.59; H9 -1.02 2.59 2.42; H10 -2.68 2.10 2.00; Si(s) -0.84 0.48 0.09"}, "run_times": ["a search for a fragment's poses with the learned potential PET-MAD (100 atoms): 408 s on 16 vCPUs (Intel Xeon).", "relaxations with a learned potential, and not DFT (100 atoms): 22 s on one shared H100.", "rev-vdW-DF2 relaxation of a slab, 5 runs (90 to 100 atoms): 40 to 544 s each on 16 vCPUs (AMD EPYC, Intel Xeon).", "rev-vdW-DF2 single point on a slab, with a search for lower electronic states, 3 runs (90 to 100 atoms): 27 to 1,237 s each on 16 vCPUs (AMD EPYC, Intel Xeon).", "r²SCAN+rVV10 single point on a slab, with a search for lower electronic states, 2 runs (90 to 100 atoms): 126 to 519 s each on 16 vCPUs (AMD EPYC, Intel Xeon).", "optB88-vdW single point on a slab, with a search for lower electronic states, 2 runs (90 to 100 atoms): 44 to 179 s each on 16 vCPUs (AMD EPYC, Intel Xeon).", "RPBE single point on a slab, with a search for lower electronic states, 2 runs (90 to 100 atoms): 29 to 44 s each on 16 vCPUs (AMD EPYC).", "rev-vdW-DF2 force constants of an adsorbate by finite differences in the DFT code, 2 runs (100 atoms): 431 to 514 s each on 16 vCPUs (AMD EPYC)."]}